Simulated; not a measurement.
{"formula": "ZrSe3", "space_group": "P2_1/m", "property": "relaxed structure and ground state", "method": {"name": "r²SCAN+D3", "program": "dft", "in_general": "The crystal is relaxed with density functional theory in a plane-wave PAW code, using r²SCAN+D3, with spin. That is r²SCAN, a meta-GGA functional, with the D3(BJ) correction for dispersion forces. DFT starts from a learned potential's guess (PET-MAD or PET-OMat) where that lies near the starting structure, and from the starting structure too where the guess goes far. A few collinear magnetic orders are tried wherever a moment survives, and the relaxation keeps the starting symmetry unless such an order lowers it. All this is at 0 K, for perfectly ordered crystals, without zero-point energy, spin–orbit coupling or a Hubbard U. D3 adds an attraction between pairs of atoms, whose strength goes by their elements and their numbers of neighbours. It is used with Becke–Johnson damping and without its three-body term. D4 has one, but its pair terms differ too, since they depend on charges and have other fitted numbers. In the binding between layers, chains or molecules, that difference outweighed the triples in about half of 38 crystals that we compared. For some elements the pairs' strength can change abruptly with the number of neighbours, which put steps of up to 75 meV per atom in the energies of their measured crystals as we scaled the cells. Such steps turned up with Cr, Mn, Fe, Co, Ni, Ge, Mo, Tc, Ru, Pd, In, Sn, W, Re, Tl and Pb, though seldom with some of them."}, "structure": {"cell": {"a": 5.429, "b": 3.759, "c": 9.479, "beta": 97.48}, "sites": [["Zr", "2e", 0.2148, 0.25, 0.3433], ["Se", "2e", 0.044, 0.25, 0.8267], ["Se", "2e", 0.6136, 0.25, 0.833], ["Se", "2e", 0.7372, 0.25, 0.4457]], "relaxed_in": "r²SCAN+D3", "starting_structure": "a measured one from the Crystallography Open Database", "before_relaxation": {"space_group": "P2_1/m", "cell": {"a": 5.41, "b": 3.77, "c": 9.45, "beta": 97.5}, "sites": [["Zr", "2e", 0.215, 0.25, 0.343], ["Se", "2e", 0.045, 0.25, 0.825], ["Se", "2e", 0.612, 0.25, 0.831], ["Se", "2e", 0.736, 0.25, 0.447]]}}, "values": {"volume_Å3_per_atom": 23.97, "density_g_per_cm3": 5.68, "formation_energy_eV_per_atom": -1.246, "band_gap_eV": 0.62, "least_direct_gap_eV": 0.91, "magnetic_order": "none"}, "measured": ["Measured at an unlisted temperature: a = 5.410 Å, b = 3.770 Å, c = 9.450 Å and β = 97.50° (Naturwissenschaften 45, 416, 1958; COD 1538873). The relaxed volume is 0.4% larger. In the measured cell, the relaxed fractional coordinates put every atom within 0.02 Å of its measured place."], "notes_on_the_results": {"notes": ["Relaxed ZrSe₃: space group P2_1/m, 8 atoms in the primitive cell, 23.97 Å³ per atom, 5.68 g/cm³", "Neighbours: Zr has 8 Se at 2.73 to 2.88 Å. Se1 has 1 Se at 2.35 Å and 2 Zr at 2.74 Å. Se2 has 1 Se at 2.35 Å and 2 Zr at 2.76 Å. Se3 has 4 Zr (2 at 2.73 and 2 at 2.88 Å). The shortest Zr–Zr distance is 3.76 Å.", "The strongest bonds, judged by their lengths, form layers, and the shortest contact between those is Se–Se at 3.87 Å.", "Formation energy: −1.246 eV per atom, from ω-Zr (space group P6/mmm; r²SCAN+D3 puts this form 16 meV per atom lower than hcp Zr) and trigonal Se (space group P3_121).", "Magnetism: no moments survive from a start with parallel spins.", "Band gap (r²SCAN+D3): 0.62 eV, indirect, from a point near k = (0.1, 0, −0.01) to the zone-boundary point k = (0.5, 0, 0). The least direct gap is 0.91 eV, at the zone-boundary point k = (0.5, 0, 0). Here k is in the reciprocal axes of the conventional cell."]}, "run_times": {"this_calculation": ["r²SCAN+D3 single point, 2 runs (8 atoms): 17 s (256 k-points) and 42 s (48 k-points, spin-polarised) on 4 vCPUs (Intel Xeon).", "r²SCAN+D3 relaxation, 2 runs (8 atoms): 9 s (210 k-points, 4 steps) and 20 s (96 k-points, 8 steps) on 16 vCPUs.", "r²SCAN+D3 single point with band energies (8 atoms, 120 k-points, bands at 191 k-points): 7 s on 16 vCPUs (AMD EPYC).", "r²SCAN+D3 single point with band energies, 3 runs (8 atoms, 120 k-points): from 10 s (bands at 29 k-points) to 41 s (bands at 11 k-points) on 4 vCPUs, summing to 64 s.", "s-dftd3, D3 dispersion energies at several volumes (8 atoms): 1 s on 4 vCPUs (AMD EPYC).", "Together these used 18 vCPU-minutes."]}}